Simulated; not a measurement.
{"formula": "Ga2O3", "space_group": "C2/m", "property": "the gap in a hybrid that is tuned to an exact condition in this crystal", "method": {"name": "an optimally tuned hybrid, starting from the crystal as relaxed in r²SCAN", "program": "Our DFT code; Quantum ESPRESSO 7.5 and the patched development version 8.0dev_s227 for the tuning; Wannier90 4.0.3", "run_in": "an optimally tuned hybrid with spin–orbit coupling", "in_general": "It is a PBE-based variant of Wing et al.'s hybrid (arXiv:2012.03278). Exact exchange has a share 1/ε∞ at long range. At short range it is tuned until removing an electron from a valence Wannier function costs its level's depth. Elements beyond Ni bring spin–orbit coupling. On 16 simple solids' measured cells, ours missed measured gaps by 0.13 eV on average, 0.4 at worst, allowing for omitted zero-point motion. Quantum ESPRESSO gives the energies, Wannier90 the function, pydefect the images' term and our DFT code the bands. Our own scripts find the share and the function's level and spread, and take spin–orbit coupling and off-mesh edges from a simpler hybrid.", "caveats": ["With r²SCAN's permittivity in place of a hybrid's, this version's gaps lay 0.1 eV under the published method's on average in 16 solids, and 0.3 eV under at most."]}, "notes": ["The crystal as relaxed in r²SCAN was calculated, with no atom moved, in a hybrid based on PBE whose share of exact exchange changes smoothly with the distance between electrons, from one value to another, and is half-way at 1.3 Å. That distance, set by a range parameter of 0.2 per bohr, is held fixed. Quantum ESPRESSO and Wannier90 tuned the share, and our DFT code gave the bands.", "The share at short range was tuned on a Wannier function of the topmost isolated valence bands (9 per formula unit), the one whose mean level was highest in a first trial. Its centre is at O, and its spread is 1.04 Å²."], "values": {"band_gap_by_the_optimally_tuned_hybrid_in_eV": 5.12, "excess_of_the_least_direct_gap_over_the_band_gap_by_the_optimally_tuned_hybrid_in_eV": 0, "tuned_share_of_exact_exchange_at_short_range_in_%": 27.6, "spread_of_the_Wannier_function_that_it's_tuned_on_in_Å²": 1.04}, "structure": {"cell": {"a": 12.257, "b": 3.039, "c": 5.808, "beta": 103.8}, "sites": [["Ga", "4i", 0.0905, 0, 0.2948], ["Ga", "4i", 0.3413, 0, 0.1855], ["O", "4i", 0.1642, 0, 0.6091], ["O", "4i", 0.1733, 0, 0.0635], ["O", "4i", 0.4963, 0, 0.7562]], "relaxed_in": "r²SCAN", "starting_structure": "a measured one from the Crystallography Open Database"}, "notes_on_the_results": {"notes": ["At long range the share is 26.5%, the inverse of the electronic permittivity, which by perturbation theory in r²SCAN is 3.77, the mean of the principal values 3.70, 3.80 and 3.83.", "In exact theory, taking an electron out of the highest filled level costs just that level's depth. A solid's bands are too spread out to show whether a hybrid obeys this, so it is asked of the function. In a cell of 60 atoms, with 0.63 eV added for the hole's periodic images, taking the electron out cost 0.03 eV more than the depth at a share of 27%, and 0.15 eV less than the depth at a share of 31%. A straight line through those gives the tuned share, 27.6%. An error of a tenth in the images' term would move that by 1.4 points.", "Band gap in the tuned hybrid, with spin–orbit coupling: 5.12 eV, direct, at Γ. Without the coupling the band gap is the same."]}, "run_times": {"this_calculation": ["Our DFT code, r²SCAN DFPT permittivity and Born charges with their ground state (10 atoms, 96 k-points, 10×10×10 k-mesh for the field's response in a reduced basis): 2.6 min on 16 vCPUs (AMD EPYC).", "pydefect, image-charge correction: 2 s on 4 vCPUs (AMD EPYC).", "Our DFT code, PBE-based global hybrid single point with band energies (10 atoms, 72 k-points, bands at 5 k-points): 77 s on 16 vCPUs (Intel Xeon).", "Our DFT code, range-separated hybrid single point (10 atoms, 72 k-points): 44 s on 16 vCPUs (Intel Xeon).", "Our DFT code, r²SCAN+SOC single point with band energies (10 atoms, 64 k-points, with a search for the band edges over many further k-points): 47 s on 16 vCPUs (AMD EPYC).", "Our DFT code, PBE-based global hybrid+SOC single point with band energies (10 atoms, 72 k-points, bands at 2 k-points): 98 s on 16 vCPUs (AMD EPYC)."]}}